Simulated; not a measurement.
{"formula": "Sr3FeN3", "space_group": "P6_3/m", "property": "band gap", "method": {"name": "HSE06, without phonons or spin–orbit coupling", "program": "dft", "known_error": "In our tests HSE06 left no gap in two magnets that are measured to have one of about 1 eV or more."}, "notes": ["The calculation keeps the crystal's symmetry, so it could miss a gap that needs orbitals or charges to order, or atoms to pair.", "The remaining notes are on the crystal's structure and ground state.", "r²SCAN can give a metal moments that are too large, or that the real one lacks, and can choose the wrong order."], "caution": "The crystal's structure or ground state is in some doubt; see the notes after the results.", "structure": {"cell": {"a": 7.612, "c": 5.284}, "sites": [["Sr", "6h", 0.3602, 0.0848, 0.25], ["Fe", "2c", "1/3", "2/3", 0.25], ["N", "6h", 0.1171, 0.6887, 0.25]], "relaxed_in": "r²SCAN", "starting_structure": "a calculated one from the Materials Project"}, "values": {"band_gap_eV": 0.0}, "ground_state": {"method": "r²SCAN", "program": "dft", "energy_above_hull_meV_per_atom": 0, "band_gap_eV": 0.0, "magnetic_order": "antiferromagnetic"}, "notes_on_the_results": {"notes": ["The valence and conduction bands overlap, by at least 0.18 eV.", "The remaining notes are on the crystal's structure and ground state.", "The ground state's bands, in r²SCAN, touch or overlap only slightly, and that functional can close a real gap."]}, "run_times": {"this_property": ["HSE06 single point with band energies (14 atoms, 80 k-points, bands at 5 k-points, spin-polarised): 4.6 min on 16 vCPUs (AMD EPYC).", "HSE06 single point with band energies (14 atoms, 80 k-points, bands at 5 k-points, spin-polarised): 2.5 min on 32 vCPUs (AMD EPYC).", "PBEsol+U single point, 4 runs (14 atoms, 12 k-points, spin-polarised): 13 to 35 s each on 4 vCPUs (AMD EPYC), summing to 82 s.", "PBEsol+U search for the lowest filling of the orbitals (14 atoms, 12 k-points, spin-polarised, light settings): 19 s on 4 vCPUs (AMD EPYC).", "Together these used 2.6 vCPU-hours."]}}